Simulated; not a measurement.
{"formula": "Pd6GaSb", "space_group": "P4/mmm", "property": "relaxed structure and formation energy", "method": {"name": "r²SCAN", "program": "dft", "known_error": "On alloys and other crystals with few anions or none in our tests, it missed measured formation enthalpies by 0.05 eV per atom and volumes by 1.5% on average. Its competing phases and elements may have used one too. Put on one zero, their energies agreed within 0.13 meV per atom in nine of ten, but about one magnetic run in fifty ended in another state."}, "notes": ["A learned potential took the relaxation's first steps, and DFT finished it. No distortion of lower symmetry was looked for, except any that an order of spins or orbitals brings, so the crystal may be unstable against one.", "The values with spin–orbit coupling rest on a further run, with no atom moved. All the others leave it out.", "The hull is built from a list of measured and predicted phases of these elements, in the same method. Most of those were relaxed by a learned potential and then loosely by DFT, which in a few left the potential's cell as it was.", "In our tests the cohesive energies of 22 transition metals missed by 0.4 eV per atom on average, and a compound carries its elements' errors in proportion.", "The states at the Fermi level are averaged over about 0.1 eV.", "A label such as Pd1 counts that element's sites, in the structure's order.", "The formation energy is relative to fcc Pd (ferromagnetic in r²SCAN, unlike the real metal; the moments lower that metal by about 10 meV per Pd atom), α-Ga and rhombohedral Sb.", "Our list of phases has no other structure of this formula, so none was compared."], "structure": {"cell": {"a": 3.96, "c": 7.865}, "sites": [["Pd", "1a", 0, 0, 0], ["Pd", "1b", 0, 0, 0.5], ["Pd", "4i", 0, 0.5, 0.2425], ["Ga", "1c", 0.5, 0.5, 0], ["Sb", "1d", 0.5, 0.5, 0.5]], "relaxed_in": "r²SCAN", "before_relaxation": {"source": "a calculated one from the Alexandria database", "space_group": "P4/mmm", "cell": {"a": 3.993, "c": 7.95}, "sites": [["Pd", "1a", 0, 0, 0], ["Pd", "1b", 0, 0, 0.5], ["Pd", "4i", 0, 0.5, 0.2433], ["Ga", "1c", 0.5, 0.5, 0], ["Sb", "1d", 0.5, 0.5, 0.5]]}}, "values": {"formation_energy_eV_per_atom": -0.443, "energy_above_hull_meV_per_atom": 26, "cohesive_energy_eV_per_atom": 4.19, "band_gap_eV": 0.0, "states_at_fermi_level_per_eV_per_atom": 0.26, "unenhanced_sommerfeld_coefficient_mJ_per_K2_per_mol_of_atoms": 0.62, "density_g_per_cm3": 11.18, "volume_Å3_per_atom": 15.41, "magnetic_order": "none", "formation_energy_with_spin_orbit_eV_per_atom": -0.438, "band_gap_with_spin_orbit_eV": 0.0, "states_at_fermi_level_with_spin_orbit_per_eV_per_atom": 0.27, "dimensions_of_bonding": 3, "is_polar": false, "nearest_neighbours_Å": {"Pd–Ga": 2.75, "Pd–Pd": 2.75, "Pd–Sb": 2.8}, "neighbours": {"Pd1": "8 Pd at 2.75 Å and 4 Ga at 2.80 Å [cuboctahedron]", "Pd2": "4 Sb at 2.80 Å and 8 Pd at 2.83 Å [cuboctahedron]", "Pd3": "8 Pd (2 at 2.75, 4 at 2.80 and 2 at 2.83 Å), 2 Ga at 2.75 Å and 2 Sb at 2.83 Å [cuboctahedron]", "Ga": "12 Pd (8 at 2.75 and 4 at 2.80 Å) [cuboctahedron]", "Sb": "12 Pd (4 at 2.80 and 8 at 2.83 Å) [cuboctahedron]"}, "shortest_distances_of_other_pairs_Å": {"Ga–Sb": 3.93, "Ga–Ga": 3.96, "Sb–Sb": 3.96}, "lowest_mixture_of_other_formulas": [{"formula": "Pd13Ga5", "space_group": "C2/m", "share_of_atoms": 0.45, "formation_energy_eV_per_atom": -0.558, "structure_is_from": "the Materials Project"}, {"formula": "Pd20Sb7", "space_group": "R-3", "share_of_atoms": 0.36, "formation_energy_eV_per_atom": -0.439, "structure_is_from": "the Materials Project"}, {"formula": "Pd5Sb", "space_group": "C2/m", "share_of_atoms": 0.19, "formation_energy_eV_per_atom": -0.315, "structure_is_by_analogy": true}], "energy_above_that_mixture_meV_per_atom": 26}, "notes_on_the_results": {"notes": ["The relaxed crystal is itself among the listed phases, one from Alexandria.", "No lower state came from starting with parallel spins.", "It has no gap, as the valence and conduction bands overlap, by at least 0.61 eV.", "With spin–orbit coupling it has no gap, as the valence and conduction bands overlap by at least 0.59 eV. Without it there is none, as they overlap by at least 0.61 eV. The two overlaps come from different k-points, so a change in them needn't all be the coupling's."]}, "run_times": {"relaxation_and_ground_state": ["The learned potential PET-MAD, first guess at the structure, which DFT may not use (8 atoms): 20 s on 4 vCPUs (AMD EPYC).", "r²SCAN single point, 5 runs (8 atoms): from 10 s (64 k-points, spin-polarised) to 17 s (810 k-points) on 4 vCPUs (AMD EPYC), summing to 69 s.", "r²SCAN relaxation (8 atoms, 294 k-points, 5 steps): 18 s on 4 vCPUs (AMD EPYC).", "r²SCAN single point with band energies, 2 runs (8 atoms, 384 k-points): 12 s (bands at 23 k-points) and 19 s (bands at 186 k-points) on 4 vCPUs (AMD EPYC).", "r²SCAN single point with band energies (8 atoms, 384 k-points, bands at 516 k-points): 13 s on 16 vCPUs (AMD EPYC).", "r²SCAN single point with density of states (8 atoms, 144 k-points, 1,152-point k-mesh for the density of states): 17 s on 4 vCPUs (AMD EPYC).", "r²SCAN+SOC single point with density of states (8 atoms, 144 k-points, 1,152-point k-mesh for the density of states): 14 s on 16 vCPUs (AMD EPYC).", "r²SCAN+SOC single point with band energies (8 atoms, 144 k-points, bands at 13 k-points): 29 s on 4 vCPUs (AMD EPYC).", "Together these used 19 vCPU-minutes."]}}